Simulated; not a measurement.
{"formula": "K2Pu(BO3)2", "space_group": "R-3m", "property": "magnetic ground state among collinear orders", "method": {"name": "r²SCAN", "program": "dft", "known_error": "On compounds of Ce, Yb and the actinides in our tests, it told rightly whether a magnet has a net moment or is an antiferromagnet in 29 of 41, and gave moments to 30 of 43 that have no magnetic order."}, "notes": ["The moments are spins alone, and a site's is that within a sphere whose radius is about 0.4 of its atom's shortest bond.", "The values with spin–orbit coupling rest on a further run, with no atom moved and the spins started along c. All the others leave it out. A small change in an actinide's spin doesn't show that the coupling matters little.", "A partly filled 5f shell has several states in r²SCAN, and a calculation can end in one that is up to 0.1 eV per atom above the lowest, with another gap and another ranking of the magnetic orders.", "The moments on plutonium are the spins alone, without the orbital moment, which opposes the spin and is usually as large or larger. The real moments on plutonium, and their order, may be quite different, or they may vanish.", "r²SCAN puts the filled 5f levels of plutonium too high and the empty ones too low, so the real gap may be much wider than r²SCAN's, as it was by 1.5 to 2 eV in our tests of three dioxides.", "With spin–orbit coupling a gap in r²SCAN is usually too narrow, so it needn't be nearer the real one than the gap without."], "caution": "Some of these results are doubtful; see the notes after them.", "structure": {"cell": {"a": 5.464, "c": 17.869}, "sites": [["K", "6c", 0, 0, 0.2094], ["Pu", "3a", 0, 0, 0], ["B", "6c", 0, 0, 0.4082], ["O", "18h", 0.1456, 0.8544, 0.5914]], "relaxed_in": "r²SCAN", "starting_structure": "a calculated one from the Alexandria database"}, "values": {"magnetic_order": "ferromagnetic", "kind_of_order_is_decided_in_this_method": false, "net_moment_μB_per_formula_unit": 4.0, "magnetisation_T": 0.3, "site_moments_μB": {"Pu": 3.56}, "with_spin_orbit": {"sizes_of_spin_moments_μB": {"Pu": 3.41}, "net_spin_moment_μB_per_formula_unit": 3.86}, "without_it_on_the_same_k_points": {"sizes_of_spin_moments_μB": {"Pu": 3.56}, "net_spin_moment_μB_per_formula_unit": 4.0}, "list_of_orders_from_another_structure_or_filling": [{"order": "spins opposed in 2/3 of the Pu–Pu pairs at 5.47 Å and 2/3 at 6.72 Å", "energy_meV_per_magnetic_atom": -140}, {"order": "spins opposed in 2/3 of the Pu–Pu pairs at 5.47 Å and 1/3 at 6.72 Å", "energy_meV_per_magnetic_atom": -140}, {"order": "parallel spins", "energy_meV_per_magnetic_atom": 0}, {"order": "spins opposed in none of the Pu–Pu pairs at 5.47 Å and all at 6.72 Å", "energy_meV_per_magnetic_atom": 0.0}]}, "ground_state": {"method": "r²SCAN", "program": "dft", "energy_above_hull_meV_per_atom": 34}, "notes_on_the_results": {"notes": ["By their coarse meshes of k-points, the list's energies can be several meV off.", "The magnetic order is undecided, since an order that lay near or below parallel spins in rougher runs has no final run on this structure. The values are for the lowest that has one.", "This is the lowest state found from four collinear starts. The list's distances and energies, per Pu, are from rougher runs with fewer k-points, on the structure to which parallel spins first relaxed. With the two compared states relaxed and with the full k-points, the best other state lies 1.7 meV per Pu higher.", "Parallel spins gain 148 meV per Pu by a distortion that changes the crystal's symmetry, to which an opposed order led. Much of that gain may come from another filling of the f orbitals, and not from the atoms' moves.", "A distortion to a lower symmetry strains the crystal by up to 0.5% and shifts atoms by up to 0.03 Å, which is averaged out in the structure that is given.", "Another order, which lay level with parallel spins in the rougher runs, has no final run on this state's structure. So their lead may be smaller.", "The list is from before parallel spins gained 148 meV per Pu, so its differences hold much of that gain, and aren't couplings of the spins."]}}